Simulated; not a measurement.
{"formula": "LaBiCu2O2S2", "space_group": "P4mm", "property": "lattice thermal conductivity", "of": {"temperature_K": 300}, "method": {"name": "the phonons' Boltzmann equation with three-phonon, four-phonon and isotope scattering, and wave-like tunnelling between branches, on forces from r²SCAN", "program": "The DFT code, phono3py 4.13 and FourPhonon 1.3, with our own scripts for the force constants", "known_error": "In our tests near 300 K, some in PBEsol, crystals that were too anharmonic for this method or had imaginary modes came out at 0.3 to 4 times the measured value."}, "notes": ["The crystal is taken as perfectly ordered, and any mixing of its elements on one kind of site, as in a solid solution, would usually lower the conductivity, and greatly if their masses differ widely.", "Wavevectors q are in the reciprocal axes of the conventional cell.", "The vibrations are calculated without spin–orbit coupling, which can shift them with such heavy atoms.", "The remaining notes are on the crystal's structure and ground state.", "r²SCAN binds monovalent Cu in oxides too weakly against divalent Cu and the metal, by about 0.1 eV for each Cu atom in our test against measurement. So it makes Cu₂O unstable against CuO and Cu, though the real one is stable.", "The ground state's two gaps alone don't show whether spin–orbit coupling has inverted the bands.", "r²SCAN puts Cu's and Ag's filled d levels too high, so such a compound's gap is typically 0.6 to 1.1 eV too narrow, and can close.", "With spin–orbit coupling a gap in r²SCAN is usually too narrow, unless the bands are inverted, so it needn't be nearer the real one than the gap without."], "caution": "Some of these results are doubtful; see the notes after them.", "structure": {"cell": {"a": 3.924, "c": 8.579}, "sites": [["La", "1a", 0, 0, 0], ["Bi", "1b", 0.5, 0.5, 0.2965], ["Cu", "2c", 0.5, 0, 0.6567], ["O", "2c", 0.5, 0, 0.1614], ["S", "1a", 0, 0, 0.5071], ["S", "1b", 0.5, 0.5, 0.8286]], "relaxed_in": "r²SCAN", "starting_structure": "a calculated one from the Open Quantum Materials Database"}, "values": {"conductivity_W_per_m_K": null}, "ground_state": {"method": "r²SCAN", "program": "dft", "energy_above_hull_meV_per_atom": 2, "magnetic_order": "none"}, "notes_on_the_results": {"notes": ["The conductivity isn't settled, since at 300 K the calculated widths of its phonons are on average 26.0% of their frequencies, counting none as over 100%, and we trust this perturbation theory only up to 8%. Without four-phonon scattering, whose calculated rates are unsure once they are so high, the mean width would be 14.6%. The fitted force constants give no imaginary phonon.", "The solution itself came to 1.06 W/(m K), as a mean over directions. That and the figures below may be far off, and count as no values. In our tests, crystals that were too anharmonic mostly came out at 0.4 to 0.9 times their measured conductivities, but CuI at 4 times. The force constants were fitted to the forces in 140 randomly displaced supercells, with Born charges found by perturbation theory with r²SCAN.", "By direction, the solution came to 1.42 W/(m K) in the plane of a and b, and 0.34 along c.", "The heat capacity is 2.27 MJ/(m³ K). In displacements as large as classical thermal motion's, the cubic forces are 21% of the harmonic ones. The strongest bonds set that figure, which says little of a loosely held atom. Over all the modes, most of which carry little heat, the phonons' widths are on average 26.0% of their frequencies, and would be 14.6% without four-phonon scattering. Four-phonon collisions make 18% of the scattering of those that carry the heat.", "Half of the heat is carried by phonons below 303 cm⁻¹, and nine tenths below 433, in a spectrum that reaches 530. Half is carried by free paths of over 1.5 nm, in modes that hold 6.5% of the heat capacity. Half is carried by phonons that are faster than 2.6 km/s, and half by those that live longer than 0.46 ps. These medians follow whichever modes still carry the heat, so more scattering can raise them. Those figures are of the mean over directions. In the worst one, half of the heat is carried by modes that hold 0.10% of the heat capacity, and the carriers' velocities have a median component that way of 1.8 km/s, and their lifetimes a median of 3.9 ps. In the best, those are 4.1%, 2.2 km/s and 0.44 ps.", "By frequency, in steps of 50 cm⁻¹ from zero, the shares of the heat are 19, 7, 8, 7, 1, 6, 20, 18, 6 and 7%, with 1% above 500. By branch, counted from the lowest at each wavevector, the first 6 carry 9, 8, 5, 1, 1 and 1%, and the other 18 together 76%.", "These are the 8 modes with the largest shares of the heat on this mesh of 1,183 wavevectors, each with its number of equivalent wavevectors, its frequency, speed and lifetime, and their joint share: branch 1 at q = (1/13, 0, 1/7), ×8, 18 cm⁻¹, 2.0 km/s, 12 ps, 2.2%; branch 1 at q = (1/13, 0, 0), ×4, 15 cm⁻¹, 2.2 km/s, 14 ps, 1.9%; branch 3 at q = (1/13, 0, 0), ×4, 32 cm⁻¹, 4.6 km/s, 2.9 ps, 1.6%; branch 2 at q = (1/13, 0, 0), ×4, 16 cm⁻¹, 2.3 km/s, 10 ps, 1.4%; branch 2 at q = (1/13, 0, 1/7), ×8, 19 cm⁻¹, 2.1 km/s, 7.1 ps, 1.3%; branch 21 at q = (1/13, 0, 1/7), ×8, 353 cm⁻¹, 11 km/s, 0.36 ps, 0.9%; branch 1 at q = (1/13, 1/13, 1/7), ×8, 22 cm⁻¹, 1.9 km/s, 6.1 ps, 0.8%; branch 1 at q = (1/13, 1/13, 0), ×4, 21 cm⁻¹, 2.2 km/s, 6.8 ps, 0.7%. The modes nearest Γ also stand for the longer waves that the mesh misses, so their shares, and those of the lowest frequencies, depend on the mesh. The four-phonon rates are sampled at random, so the lifetime and share of a mode that is scattered mostly that way can be far off.", "It would be 42% higher without four-phonon scattering, the same with one isotope of each element, and 2% lower by relaxation times, which treat every collision as resisting the flow. The rise without four-phonon scattering is more than those collisions' share suggests, partly since it rests on modes with little other scattering, which are sampled coarsely. Tunnelling between modes gives 26% of it, or 0.27 W/(m K), which is left out of the shares of the heat above. Our own correction for the longest sound waves, which phono3py's mesh samples poorly, gives 4% of the conductivity. In grains of 100 nm, whose walls scatter every phonon, it is 1.03 W/(m K), or 97% as much. That includes 0.27 W/(m K) of tunnelling, which was calculated again with the walls' scattering added to the modes' widths. Of the heat in those grains, tunnelling aside, half is carried below 304 cm⁻¹ and nine tenths below 434, and the lowest three branches carry 19%. With tunnelling, the conductivity within such a grain is 1.38 W/(m K) along a, 1.38 along b and 0.32 along c. Tunnelling isn't calculated again for the mean values without four-phonon scattering and with one isotope of each element, but is held at 0.27 W/(m K).", "By the fitted force constants, the lowest optical mode at Γ is 48 cm⁻¹, moving the atoms mostly perpendicular to c, with 65% of its kinetic energy on Cu and 30% on Bi; and the lowest mode of the waves that double the cell, at Z, is 25 cm⁻¹, moving the atoms mostly perpendicular to c, with 63% of its kinetic energy on Bi and 23% on La. Under 40 cm⁻¹ the fit can be off by tens of cm⁻¹, and can hide a weak instability. A mode can be low because its atoms are heavy, so these shares needn't show which atom is held most loosely.", "At 300 K its phonons are strongly damped. Heat then also shifts their frequencies, which is left out, and can change the value by a third or more.", "A separate calculation of its harmonic spectrum, by frozen waves, found no imaginary mode at its own wavevectors."]}, "run_times": {"this_property": ["Drawing of randomly displaced supercells: 2 s on 4 vCPUs (AMD EPYC).", "r²SCAN single point, 128 runs: from 12 s (24 atoms, 12 k-points) to 40 s (40 atoms, 10 k-points) on 4 vCPUs (AMD EPYC), summing to 53 min.", "r²SCAN single point, 16 runs: from 7 s (40 atoms, 12 k-points) to 26 s (40 atoms, 3×3×3 k-mesh) on 16 vCPUs (AMD EPYC), summing to 3.3 min.", "r²SCAN DFPT permittivity and Born charges with their ground state (8 atoms, 294 k-points, further k-points of its own for the field's response): 25 s on 16 vCPUs (AMD EPYC).", "phono3py and FourPhonon, phonon Boltzmann transport with three-phonon scattering and randomly sampled four-phonon processes, after a fit of force constants to given forces (8 atoms, 1,183 three-phonon q-points): 3.0 min on 16 vCPUs (AMD EPYC).", "Together these used 5.3 vCPU-hours."]}}